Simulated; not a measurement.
{"formula": "Ni2InAl", "space_group": "P4/mmm", "property": "orbital make-up of the electronic states", "method": {"name": "r²SCAN, with Löwdin's projections of the states", "program": "our DFT code", "known_error": "In our tests on 61 crystals, our DFT code and VASP agreed within 0.05 eV on a centre and 1 point on a share nine times in ten, but another choice of orbitals often changes a share by 10 to 60% of itself, and typically moves a centre by 0.1 eV, or by 0.3 for an early metal's d and 0.7 for a metal's p."}, "notes": ["Our DFT code projects the states on free atoms' orbitals, made orthogonal by Löwdin's method, and our own script averages over energy, so counts and shares are approximate.", "A shell's centre is the mean energy of the middle 80% of its filled states, over all its element's atoms, and its marks are the means around their 10% and 90% points. Its count includes its share of the bonds, so a formally empty shell has one too.", "Energies are from the Fermi level, and states are counted down to −12 eV, or −17 for In 5s, In 5p and Al 3p. A shell may have gaps between its marks, so its centre is a mean and needn't be a level. Weight in a distant band can pull a mark far out, and the centre too.", "Densities of states are of both spins, and are converged to about 5%, except beside narrow peaks and in dips. Those at the Fermi level are averaged over about 0.1 eV, so beside a steep edge they take in its tail.", "The rest of the states lies in shells that aren't named, such as most elements' outer s, or in no orbital, as between the atoms. Most metals' empty p shells aren't projected on, so their neighbours' counts and shares take in part of that weight.", "These states are calculated without spin–orbit coupling, which would split In 5p."], "structure": {"cell": {"a": 2.932, "c": 6.247}, "sites": [["Ni", "2g", 0, 0, 0.284], ["In", "1c", 0.5, 0.5, 0], ["Al", "1d", 0.5, 0.5, 0.5]], "relaxed_in": "r²SCAN", "starting_structure": "a calculated one from the Alexandria database"}, "values": {"filled_shells": {"Ni 3d": {"electrons_per_atom": 9.0, "centre_eV": -2.0, "lower_mark_eV": -3.5, "upper_mark_eV": -0.9}, "In 5s": {"electrons_per_atom": 1.0, "centre_eV": -6.92, "lower_mark_eV": -10.3, "upper_mark_eV": -3.6}, "In 5p": {"electrons_per_atom": 2.4, "centre_eV": -4.3, "lower_mark_eV": -8.7, "upper_mark_eV": -1.1}, "Al 3p": {"electrons_per_atom": 2.4, "centre_eV": -4.34, "lower_mark_eV": -8.2, "upper_mark_eV": -1.2}}, "states_at_the_fermi_level_per_eV_per_atom": 0.43, "mean_states_per_eV_per_atom_in_ranges_from_the_fermi_level": {"−1.5 to 0 eV": 0.93, "−0.3 to 0 eV": 0.52, "0 to 0.3 eV": 0.37, "0 to 1.5 eV": 0.23}, "shares_at_the_fermi_level_percent": {"Ni 3d": 58, "In 5p": 16, "Al 3p": 14, "In 5s": 3, "the rest": 9}, "states_at_the_fermi_level_per_eV_per_atom_of_its_element": {"Ni 3d": 0.5, "In 5s": 0.045, "In 5p": 0.28, "Al 3p": 0.24}}, "ground_state": {"method": "r²SCAN", "program": "our DFT code", "energy_above_hull_meV_per_atom": 67, "magnetic_order": "none"}, "notes_on_the_results": {"notes": ["Within 1.5 eV of the Fermi level the density of states, per eV and atom and averaged over about 0.1 eV, is highest (2.70) at −1.45 eV. It stays above half of that from −2.58 to −1.27 eV, which reaches beyond those 1.5 eV. Within 1.5 eV of the Fermi level it is lowest (0.15) at +1.25 eV."]}, "run_times": {"this_property": ["Our DFT code, r²SCAN single point with density of states (4 atoms, 864 k-points, 5,324-point k-mesh for the density of states): 11 s on 4 vCPUs (AMD EPYC)."]}}